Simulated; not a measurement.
{"formula": "K2Al2Si3O10", "space_group": "Fdd2", "property": "band gap", "method": {"name": "HSE06, without phonons or spin–orbit coupling, but for the values that name the coupling", "program": "dft"}, "values": {"band_gap_eV": 6.54, "gap_type": "direct", "valence_top_at": "Γ", "conduction_bottom_at": "Γ", "least_direct_gap_eV": 6.54, "band_gap_with_spin_orbit_eV": 6.54}, "structure": {"cell": {"a": 16.891, "b": 18.171, "c": 6.496}, "sites": [["K", "16b", 0.0504, 0.1836, 0], ["Al", "16b", 0.035, 0.0977, 0.4847], ["Si", "8a", 0, 0, 0.8671], ["Si", "16b", 0.1063, 0.4716, 0.7427], ["O", "16b", 0.0422, 0.0637, 0.7353], ["O", "16b", 0.0524, 0.1936, 0.476], ["O", "16b", 0.0613, 0.4193, 0.9046], ["O", "16b", 0.0671, 0.4613, 0.5121], ["O", "16b", 0.1015, 0.057, 0.3095]], "relaxed_in": "r²SCAN", "starting_structure": "a calculated one from the Materials Project"}, "ground_state": {"method": "r²SCAN", "program": "dft", "energy_above_hull_meV_per_atom": 23, "band_gap_eV": 5.47, "magnetic_order": "none"}, "notes_on_the_results": {"notes": ["Spin–orbit coupling doesn't change the gap in r²SCAN on this structure, and so is taken not to change HSE06's."], "on_the_method": {"known_error": "In our tests on 19 crystals other than halides to which it gave over 6 eV, HSE06 missed the measured gap, mostly an edge of absorption, by 0.65 eV on average, and was usually too narrow."}}, "run_times": {"this_property": ["HSE06 single point with band energies (34 atoms, 12 k-points, bands at 4 k-points): 64 s on 16 vCPUs (AMD EPYC).", "r²SCAN+SOC single point with band energies (34 atoms, 24 k-points, with a search for the band edges over many further k-points): 2.0 min on 16 vCPUs (AMD EPYC).", "Together these used 49 vCPU-minutes.", "Of these, the runs added for a study of the band edges with spin–orbit coupling (methods run: r²SCAN+SOC) used 32 vCPU-minutes.", "A calculation may also rest on runs that weren't added for it."]}}